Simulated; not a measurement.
{"formula": "AuCrSe2", "space_group": "R-3m", "property": "effective masses", "method": {"name": "r²SCAN without spin–orbit coupling or phonons, as the bare bands' conductivity masses, averaged over each edge's carriers at 300 K", "program": "The DFT code and BoltzTraP2 26.3.1", "known_error": "We have no test on magnets, whose masses depend strongly on the functional."}, "notes": ["A carrier's mass is the harmonic mean over directions.", "The distance to the next band is the least at one k-point, among the states within 0.1 eV of the edge.", "Spin–orbit coupling on its heavy atoms can change the masses markedly.", "Spin–orbit coupling splits a degenerate valence top, and can make the holes' density-of-states mass lighter.", "The moments are held in their order, which a real crystal may have lost at 300 K. Another order, even of nearly the same energy, can halve or double a heavy mass.", "The remaining notes are on the crystal's structure and ground state.", "With spin–orbit coupling a gap in r²SCAN is usually too narrow, so it needn't be nearer the real one than the gap without.", "r²SCAN can choose the wrong magnetic order, or give one to a crystal that really has none."], "caution": "Some of these results are doubtful; see the notes after them.", "values": {"electron_mass_mₑ": 0.69, "electron_masses_by_direction_mₑ": {"in the ab plane": 0.68, "along c": 0.7}, "electron_density_of_states_mass_mₑ": 2.2, "effective_density_of_conduction_states_at_300_K_per_cm3": 8.4e+19, "distance_to_the_next_conduction_band_of_its_spin_eV": 0.67, "hole_mass_mₑ": 0.55, "hole_masses_by_direction_mₑ": {"in the ab plane": 0.57, "along c": 0.52}, "hole_density_of_states_mass_mₑ": 0.89, "effective_density_of_valence_states_at_300_K_per_cm3": 2.1e+19, "distance_to_the_next_valence_band_of_its_spin_eV": 0.0}, "structure": {"cell": {"a": 3.727, "c": 22.434}, "sites": [["Au", "3a", 0, 0, 0], ["Cr", "3b", 0, 0, 0.5], ["Se", "6c", 0, 0, 0.1076]], "relaxed_in": "r²SCAN", "starting_structure": "a calculated one from the Alexandria database"}, "ground_state": {"method": "r²SCAN", "program": "dft", "energy_above_hull_meV_per_atom": 0, "magnetic_order": "antiferromagnetic"}, "notes_on_the_results": {"notes": ["Two bands of one spin meet at the valence top.", "The gap of these bands, 0.69 eV, is well under HSE06's, 1.20, but HSE06 can overstate the gaps of such compounds, so either may be the nearer.", "The magnetic cell is twice as large as the crystal's primitive cell. That folds the bands, so the next band can be the same one, brought from another wavevector.", "The remaining notes are on the crystal's structure and ground state.", "Without a U, the gap in r²SCAN of a compound with moments on an open d shell can be several times too narrow."]}, "run_times": {"this_property": ["r²SCAN single point with band energies, 2 runs (8 atoms, 200 k-points, spin-polarised): 16 s (bands at 1 k-point) and 23 s (bands at 40 k-points) on 4 vCPUs (AMD EPYC).", "r²SCAN single point with band energies, 5 runs (8 atoms, 200 k-points, spin-polarised): from 13 s (bands at 116 k-points) to 25 s (bands at 257 k-points) on 16 vCPUs (AMD EPYC), summing to 1.7 min.", "BoltzTraP2, band interpolation and Boltzmann transport (8 atoms, 10 bands, 648 irreducible k-points): 24 s on 4 vCPUs (Intel Xeon).", "Together these used 31 vCPU-minutes."]}}